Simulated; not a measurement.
{"formula": "CsNpS3", "space_group": "Pm-3m", "property": "band gap", "method": {"name": "HSE06, without phonons or spin–orbit coupling", "program": "dft"}, "notes": ["HSE06 exaggerates a metal's splitting of the spins, and can make a half-metal of one that really has no such gap, or no moments.", "The calculation keeps the crystal's symmetry, so it could miss a gap that needs orbitals or charges to order, or atoms to pair.", "The remaining notes are on the crystal's structure and ground state.", "A partly filled 5f shell has several states in r²SCAN, and a calculation can end in one that is up to 0.1 eV per atom above the lowest, with another gap and another ranking of the magnetic orders.", "The ground state's moments on neptunium are the spins alone, without the orbital moments that spin–orbit coupling brings. The real moments on neptunium, and their order, may be quite different, or they may vanish.", "r²SCAN puts the filled 5f levels of neptunium too high and the empty ones too low, which can close a gap, and then makes its magnetic order unreliable.", "r²SCAN+rVV10 can give a metal moments that are too large, or that the real one lacks, and can choose the wrong order."], "caution": "Some of these results are doubtful; see the notes after them.", "values": {"band_gap_eV": 0.0, "gap_of_one_spin_eV": 3.42}, "structure": {"cell": {"a": 5.21}, "sites": [["Cs", "1a", 0, 0, 0], ["Np", "1b", 0.5, 0.5, 0.5], ["S", "3c", 0, 0.5, 0.5]], "relaxed_in": "r²SCAN+rVV10", "starting_structure": "a calculated one from the Alexandria database"}, "ground_state": {"method": "r²SCAN+rVV10", "program": "dft", "energy_above_hull_meV_per_atom": 76, "band_gap_eV": 0.0, "band_gap_with_spin_orbit_eV": 0.0, "magnetic_order": "ferromagnetic"}, "notes_on_the_results": {"notes": ["It is a half-metal in HSE06: the minority spin has a gap of 3.42 eV, with the Fermi level about 0.6 eV above the gap's lower edge.", "HSE06's state is the lower of two that were found with the d or f orbitals filled differently, by 63 meV per atom.", "In r²SCAN+rVV10 it is a half-metal too.", "The remaining notes are on the crystal's structure and ground state.", "Spin–orbit coupling takes the ground state's density of states at the Fermi level from 0.49 to 0.37 per eV per atom."], "on_the_method": {"known_error": "In our tests HSE06 and r²SCAN disagreed on which magnets are half-metals, as on Co₂MnSi and Co₂FeSi, and we have no test of one spin's gap against measurement."}}, "run_times": {"this_property": ["HSE06 single point with band energies, 3 runs (5 atoms, 5×5×5 k-mesh, bands at 8 k-points, spin-polarised): 77 s to 4.6 min each on 16 vCPUs, summing to 10 min.", "PBEsol+U single point, 5 runs (5 atoms, 3×3×3 k-mesh, spin-polarised): 8 to 24 s each on 4 vCPUs (Intel Xeon), summing to 64 s.", "PBEsol+U search for the lowest filling of the orbitals (5 atoms, 3×3×3 k-mesh, spin-polarised, light settings): 64 s on 4 vCPUs (Intel Xeon).", "HSE06 single point with band energies, with its SCF unconverged, 2 runs (5 atoms, 5×5×5 k-mesh, bands at 8 k-points, spin-polarised): 40 to 47 s each on 16 vCPUs (Intel Xeon).", "Together these used 3.3 vCPU-hours."]}}